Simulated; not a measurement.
{"material": "amorphous Al₅₃Y₄₇ oxynitride with 39% N", "nominal_atomic_percent": {"Al": 23.5, "N": 21.71, "O": 33.95, "Y": 20.84}, "how_its_cells_were_made": "The learned potential PET-MAD-S 1.6 cooled 6 melts of about 97 atoms (starting temperature 3400 to 4200 K) at 74 to 93 K/ps, with its pressure corrected to DFT's, to 45% of their starting temperature, and then to 300 K in a few ps. VASP, in r²SCAN+rVV10 without spin, then relaxed each glass's atoms and volume at 0 K. Springs kept the hot anions from pairing. So fast a quench leaves more disorder than a real glass has, and the composition may really crystallise or unmix.", "cell": "Number 3 of 6. One cell's values scatter about the glass's.", "atoms_in_the_cell": {"Al": 23, "N": 22, "O": 33, "Y": 21}, "structure": {"method": "A learned potential's quench, last relaxed in r²SCAN+rVV10 by our DFT code.", "cubic_cell_side_angstrom": 10.982, "positions_angstrom": {"Al": [[10.3, 9.43, 0.91], [6.93, 4.7, 4.2], [3.56, 10.82, 4.74], [7.31, 10.65, 8.83], [7.75, 4.7, 9.87], [7.36, 7.45, 8.95], [7.7, 2.53, 8.39], [1.24, 5.05, 4.66], [5.36, 5.77, 10.98], [9.27, 4.36, 2.95], [7.09, 5.44, 7.01], [8.39, 1.83, 3.47], [1.89, 8.35, 10.64], [4.42, 1.35, 1.99], [4.26, 5.86, 5.79], [1.51, 9.28, 2.79], [9.82, 3.41, 0.61], [1.6, 0.82, 7.27], [7.81, 9.53, 0.68], [4.91, 4.1, 8.49], [6.62, 3.5, 1.68], [4.0, 8.32, 4.67], [6.05, 10.15, 3.1]], "N": [[9.06, 0.46, 8.8], [3.1, 0.12, 6.54], [10.73, 8.63, 2.49], [0.08, 7.73, 7.45], [3.6, 1.42, 3.71], [9.08, 10.77, 1.17], [3.0, 4.54, 4.99], [9.95, 1.1, 4.17], [5.18, 9.7, 4.66], [8.53, 2.9, 1.91], [2.43, 9.27, 4.38], [0.37, 2.36, 0.51], [4.15, 4.82, 10.02], [8.91, 3.25, 9.91], [0.47, 2.2, 6.86], [7.05, 8.83, 2.19], [6.89, 4.87, 0.49], [3.34, 8.94, 9.69], [6.08, 7.35, 10.24], [6.42, 7.09, 7.38], [6.77, 4.19, 8.36], [5.65, 3.91, 3.19]], "O": [[0.52, 5.07, 6.33], [2.05, 4.89, 1.83], [4.77, 6.66, 1.4], [4.63, 6.75, 4.26], [8.75, 5.5, 6.36], [0.73, 6.6, 4.09], [1.0, 4.16, 9.11], [3.99, 5.29, 7.45], [0.56, 9.62, 10.61], [8.04, 8.98, 8.42], [0.43, 10.46, 7.33], [6.73, 10.26, 10.52], [9.91, 5.11, 1.37], [3.67, 7.61, 6.38], [5.95, 1.96, 1.22], [8.61, 6.19, 9.35], [8.22, 3.44, 4.35], [2.34, 8.35, 1.42], [4.79, 10.59, 1.88], [6.53, 1.43, 9.11], [6.03, 10.4, 7.61], [8.16, 5.75, 3.37], [9.05, 8.33, 0.09], [5.99, 4.91, 5.68], [2.03, 1.21, 9.0], [1.31, 10.94, 2.19], [8.42, 2.28, 6.83], [4.24, 2.72, 7.53], [0.92, 6.87, 10.5], [3.26, 1.97, 0.79], [7.22, 0.5, 3.55], [8.9, 9.23, 5.5], [10.88, 4.01, 3.83]], "Y": [[7.81, 6.79, 1.37], [4.41, 7.21, 8.57], [2.32, 3.85, 10.95], [6.75, 8.97, 6.23], [2.12, 3.83, 7.26], [10.79, 6.0, 8.8], [0.61, 6.56, 1.81], [7.79, 1.31, 0.15], [1.78, 0.55, 0.15], [4.56, 2.83, 5.04], [3.94, 5.32, 2.81], [10.07, 7.14, 5.59], [4.8, 8.74, 0.61], [0.82, 1.85, 3.03], [9.87, 3.56, 5.87], [10.13, 9.36, 8.84], [1.9, 8.93, 6.66], [10.72, 2.11, 9.14], [4.37, 0.61, 8.35], [9.64, 0.46, 6.38], [9.11, 10.01, 3.37]]}}, "density": {"method": "The volume that VASP's r²SCAN+rVV10 gave after the learned potential's quench.", "known_error": "It was 4% from the measured density (root mean square) in 45 oxide glasses and dense films.", "g_per_cm3": 4.17}, "thermal_conductivity": {"method": "Calculated by the harmonic theory of Allen and Feldman, in r²SCAN+rVV10 without spin, by our plane-wave PAW DFT code. That relaxed the cell's atoms again at its volume, to 0.003 eV/Å, and found its force constants by perturbation theory, at 500 eV and Γ. They were interpolated to 4×4×4 wavevectors, with the long-ranged forces of the Born charges. A mode's diffusivity sums its couplings to the others by the heat flux, and we gave that sum's delta function a Gaussian's standard deviation of 1.3 meV, which is four spacings of the lower half of the modes. The modes have Bose–Einstein statistics, and the structure is frozen at every temperature. Anharmonicity, the long free paths of sound waves, any electrons' heat and a film's interfaces are left out.", "known_error": "It usually reads low, and it failed its check on films. For about 55 bulk oxide glasses at room temperature, it gave a median 0.8 of the measured value, and 0.65 to 1.1 for eight in ten. About a quarter of those were measured as diffusivities, which we multiplied by our own heat capacities. For 19 oxide and nitride films the median was 0.8 too, but that range was 0.5 to 1.6, and it predicted the changes between one laboratory's films no better than assuming none. In–Zn and In–Ga–Zn oxides read 0.45 to 0.75, and no oxide of Hf or Zr could be checked. Other temperatures are nearly unchecked, and the cold values can be much lower still, as Si₃N₄'s was at 100 K.", "at_300_k_w_per_m_k": 0.872, "along_x_y_and_z_at_300_k_w_per_m_k": [0.805, 0.911, 0.901], "by_temperature_w_per_m_k": {"100 K": 0.414, "150 K": 0.587, "200 K": 0.714, "250 K": 0.806, "300 K": 0.872, "400 K": 0.956, "500 K": 1.0, "600 K": 1.03}}, "dielectric_response": {"method": "Perturbation theory in r²SCAN+rVV10 by our DFT code, on a shifted 2×2×2 mesh, with the ions' part from the harmonic modes at Γ. One soft mode can dominate that part in a cell.", "known_error": "These weren't themselves checked against measurements. In 356 oxide cells both constants were a median 2% above those of a method in VASP, whose static constant erred by about 25% against measured oxides. That one was 1.6 to 1.8 times too high for five of nine films with much La or Zr, and only 0.4 to 0.6 of the four highest measured constants, those of Nb₂O₅, SrTa₂O₆, LaLuO₃ and a bismuth borate.", "electronic_dielectric_constant": 4.18, "static_dielectric_constant": 15.6, "mean_born_charges_e": {"Al": 2.56, "N": -2.67, "O": -2.29, "Y": 3.59}}, "run_times": ["r²SCAN+rVV10 relaxation, perturbation theory with a field and Allen–Feldman sums in our DFT code (99 atoms): 494 s on 16 vCPUs (AMD EPYC)."]}